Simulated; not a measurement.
{"formula": "La2MgSiO6", "space_group": "R-3", "property": "lattice thermal conductivity", "of": {"temperature_K": 300}, "method": {"name": "the phonons' Boltzmann equation with three-phonon, four-phonon and isotope scattering, and wave-like tunnelling between branches, on forces from r²SCAN", "program": "The DFT code, phono3py 4.13 and FourPhonon 1.3, with our own scripts for the force constants", "known_error": "In our test of r²SCAN near 300 K on 44 crystals that are bonded in three dimensions, it lay typically 13% above single crystals' measured values and 50% above polycrystals', and one in ten was off by a factor of 2."}, "notes": ["The crystal is taken as perfectly ordered, and any mixing of its elements on one kind of site, as in a solid solution, would usually lower the conductivity, and greatly if their masses differ widely.", "The conductivity is a mean over directions, for the perfect lattice as it is at 0 K, whether or not that survives to this temperature.", "The force constants were fitted to the forces in 142 randomly displaced supercells, with Born charges found by perturbation theory with r²SCAN.", "The strongest bonds set the cubic forces' share, which says little of a loosely held atom.", "The carriers' medians are weighted by the heat that each mode carries, and that of the free path needn't be the product of the other two. These medians follow whichever modes still carry the heat, so more scattering can raise them.", "Branches are counted from the lowest at each wavevector.", "The phonons' mesh has 1,215 wavevectors, and a listed mode's share of the heat is that of all its equivalent wavevectors together. The modes nearest Γ also stand for the longer waves that the mesh misses, so their shares, and those of the lowest frequencies, depend on the mesh.", "Tunnelling between branches is in the conductivity, and is left out of the shares of the heat and of the medians.", "Wavevectors q are in the reciprocal axes of the conventional cell.", "The remaining notes are on the crystal's structure and ground state.", "The gap in r²SCAN is typically 20 to 30% too narrow, by our tests."], "structure": {"cell": {"a": 5.399, "c": 13.144}, "sites": [["La", "6c", 0, 0, 0.2502], ["Mg", "3a", 0, 0, 0], ["Si", "3b", 0, 0, 0.5], ["O", "18f", 0.0219, 0.4745, 0.2452]], "relaxed_in": "r²SCAN", "starting_structure": "a calculated one from the Alexandria database"}, "values": {"conductivity_W_per_m_K": 5.4, "conductivity_by_axis_W_per_m_K": {"a": 5.1, "b": 5.1, "c": 6.0}, "isotopically_pure_conductivity_W_per_m_K": 5.4, "conductivity_in_100_nm_grains_W_per_m_K": 4.6, "conductivity_by_axis_within_one_100_nm_grain_W_per_m_K": {"a": 4.4, "b": 4.4, "c": 5.1}, "frequency_below_which_heat_is_carried_in_100_nm_grains_cm-1": {"50%": 137, "90%": 505}, "percent_of_heat_by_the_lowest_three_branches_in_100_nm_grains": 43, "lattice_thermal_diffusivity_mm2_per_s": 1.9, "isochoric_heat_capacity_MJ_per_m3_K": 2.79, "heat_carriers": {"median_free_path_nm": 4.6, "median_speed_km_per_s": 3.0, "median_lifetime_ps": 2.4, "percent_of_heat_capacity_that_carries_half_the_heat": 4.9}, "frequency_below_which_heat_is_carried_cm-1": {"50%": 111, "90%": 480}, "percent_of_heat_by_frequency_cm-1": {"0 to 100": 46, "100 to 200": 22, "200 to 300": 13, "300 to 400": 6, "400 to 500": 4, "500 to 600": 7, "over 600": 2}, "percent_of_heat_by_branch": {"1": 18, "2": 22, "3": 11, "4": 3, "5": 3, "6": 2, "7 to 30": 41}, "modes_that_carry_the_most_heat": [{"branch": 2, "at": "q = (1/9, 0, 0)", "equivalent_wavevectors": 6, "frequency_cm-1": 32, "speed_km_per_s": 4.0, "lifetime_ps": 30, "percent_of_heat": 3.8}, {"branch": 1, "at": "q = (1/9, 0, 0)", "equivalent_wavevectors": 6, "frequency_cm-1": 31, "speed_km_per_s": 4.2, "lifetime_ps": 15, "percent_of_heat": 2.0}, {"branch": 3, "at": "q = (1/9, 0, 1/5)", "equivalent_wavevectors": 6, "frequency_cm-1": 66, "speed_km_per_s": 6.5, "lifetime_ps": 6.8, "percent_of_heat": 1.8}, {"branch": 2, "at": "q = (1/9, 0, 1/5)", "equivalent_wavevectors": 6, "frequency_cm-1": 38, "speed_km_per_s": 3.9, "lifetime_ps": 18, "percent_of_heat": 1.7}, {"branch": 1, "at": "q = (1/9, 0, 1/5)", "equivalent_wavevectors": 6, "frequency_cm-1": 35, "speed_km_per_s": 3.8, "lifetime_ps": 16, "percent_of_heat": 1.4}, {"branch": 3, "at": "q = (0, 0, 1/5)", "equivalent_wavevectors": 2, "frequency_cm-1": 38, "speed_km_per_s": 7.3, "lifetime_ps": 16, "percent_of_heat": 1.4}, {"branch": 2, "at": "q = (0, 1/9, 1/5)", "equivalent_wavevectors": 6, "frequency_cm-1": 40, "speed_km_per_s": 4.1, "lifetime_ps": 11, "percent_of_heat": 1.1}, {"branch": 1, "at": "q = (1/9, 0, 2/5)", "equivalent_wavevectors": 6, "frequency_cm-1": 48, "speed_km_per_s": 3.7, "lifetime_ps": 16, "percent_of_heat": 1.0}], "heat_capacity_weighted_anharmonic_linewidth_percent_of_frequency": 2.2, "cubic_forces_at_classical_thermal_displacements_percent_of_harmonic": 11, "four_phonon_percent_of_heat_carrying_phonons_scattering": 11, "tunnelling_percent_of_conductivity": 8}, "ground_state": {"method": "r²SCAN", "program": "dft", "energy_above_hull_meV_per_atom": 38, "magnetic_order": "none"}, "notes_on_the_results": {"notes": ["The conductivity would be 13% higher without four-phonon scattering, and 3% lower in the relaxation-time approximation.", "Our own correction for the longest sound waves, which phono3py's mesh samples poorly, gives 7% of the conductivity.", "The grains' walls are taken to scatter every phonon. The conductivity in grains includes 0.44 W/(m K) of tunnelling, which was calculated again with the walls' scattering added to the modes' widths. The values by axis within one grain include tunnelling.", "Tunnelling isn't calculated again for the mean values without four-phonon scattering and with one isotope of each element, but is held at 0.44 W/(m K).", "By the fitted force constants, the lowest optical mode at Γ is 51 cm⁻¹, with 97% of its kinetic energy on O; and the lowest mode of the waves that double the cell, at q = (0, 1/2, 1), is 82 cm⁻¹, with 76% of its kinetic energy on La and 24% on O. A mode can be low because its atoms are heavy, so these shares needn't show which atom is held most loosely.", "A separate calculation of its harmonic spectrum, by frozen waves, found no imaginary mode at its own wavevectors."]}, "run_times": {"this_property": ["Drawing of randomly displaced supercells: 2 s on 4 vCPUs (Intel Xeon).", "r²SCAN single point, 144 runs: from 10 s (30 atoms, 9 k-points) to 29 s (30 atoms, 24 k-points) on 4 vCPUs, summing to 45 min.", "r²SCAN single point, 2 runs (50 atoms, 16 k-points): 10 to 11 s each on 16 vCPUs (AMD EPYC).", "r²SCAN DFPT permittivity and Born charges with their ground state (10 atoms, 98 k-points, further k-points of its own for the field's response): 11 s on 16 vCPUs (Intel Xeon).", "phono3py and FourPhonon, phonon Boltzmann transport with three-phonon scattering and randomly sampled four-phonon processes, after a fit of force constants to given forces (10 atoms, 1,215 three-phonon q-points): 5.0 min on 16 vCPUs (AMD EPYC).", "Together these used 4.4 vCPU-hours."]}}